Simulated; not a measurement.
{"formula": "AlSb", "space_group": "F-43m", "property": "relaxed structure and ground state", "method": {"name": "BEEF-vdW", "program": "VASP 6.6.1", "in_general": "The crystal is relaxed with density functional theory in VASP, a plane-wave PAW code, using BEEF-vdW, a nonlocal van der Waals functional that was trained on molecules, solids and surfaces, with spin. DFT starts from a learned potential's guess (PET-MAD or PET-OMat) where that lies near the starting structure, and from the starting structure too where the guess goes far. A few collinear magnetic orders are tried wherever a moment survives, and the relaxation keeps the starting symmetry unless such an order lowers it. All this is at 0 K, for perfectly ordered crystals, without zero-point energy, spin–orbit coupling or a Hubbard U. VASP gives the energies, forces and stresses, and our own optimiser moves the atoms and the cell, with the stress corrected for the finite cutoff."}, "structure": {"cell": {"a": 6.256}, "sites": [["Al", "4a", 0, 0, 0], ["Sb", "4c", 0.25, 0.25, 0.25]], "relaxed_in": "BEEF-vdW", "starting_structure": "a measured one from the Crystallography Open Database", "before_relaxation": {"space_group": "F-43m", "cell": {"a": 6.126}, "sites": [["Al", "4a", 0, 0, 0], ["Sb", "4c", 0.25, 0.25, 0.25]]}}, "values": {"volume_Å3_per_atom": 30.61, "density_g_per_cm3": 4.03, "formation_energy_eV_per_atom": -0.168, "band_gap_eV": 1.27, "least_direct_gap_eV": 1.27, "magnetic_order": "none"}, "measured": ["Measured at an unlisted temperature: a = 6.135 Å (Wyckoff, Crystal Structures, volume 1, 1963; COD 9008832). The relaxed volume is 6.0% larger.", "The calculation began from the structure of COD 1010152 (Owen and Preston, Proceedings of the Physical Society of London, 1923, doi:10.1088/1478-7814/36/1/339)."], "notes_on_the_results": {"notes": ["Relaxed AlSb: space group F-43m, 2 atoms in the primitive cell, 30.61 Å³ per atom, 4.03 g/cm³", "Neighbours: Al has 4 Sb at 2.71 Å [tetrahedron]. Sb has 4 Al at 2.71 Å [tetrahedron].", "Formation energy: −0.168 eV per atom, from fcc Al (space group Fm-3m) and rhombohedral Sb (space group R-3m).", "Magnetism: no moments survive from a start with parallel spins.", "Band gap (BEEF-vdW): 1.27 eV, direct, at Γ."]}, "run_times": {"this_calculation": ["VASP, BEEF-vdW single point, 2 runs (2 atoms): 59 s (4×4×4 k-mesh, spin-polarised, light settings) and 83 s (7×7×7 k-mesh) on 16 vCPUs (AMD EPYC).", "The learned potential PET-OMat, finite-difference Hessian to precondition DFT's relaxation (2 atoms): 7 s on 4 vCPUs (AMD EPYC).", "VASP, BEEF-vdW relaxation (2 atoms, 4×4×4 k-mesh, 3 steps): 25 s on 16 vCPUs (Intel Xeon).", "VASP, BEEF-vdW single point with band energies (2 atoms, 5×5×5 k-mesh, bands at 64 k-points): 28 s on 16 vCPUs (AMD EPYC).", "Together these used 52 vCPU-minutes."]}}